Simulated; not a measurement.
{"pair": "Tc–Au", "atomic_numbers": [43, 79], "series": ["Short-range repulsion between Tc and another atom", "Short-range repulsion between Au and another atom"], "about": "The energy of two neutral atoms as they're pushed together, over that of the separate atoms in the same method. It sets how an ion scatters and slows in plasma etching, sputtering and implantation. Each value is that of the lowest electronic state found with the nuclei at rest. A real collision can be too fast to stay in that state, and can eject electrons, and in a solid the neighbours change the last few eV.", "method": "All-electron calculations in PySCF, spin-unrestricted, with scalar relativity (spin-free X2C), Gaussian nuclei, density fitting and no spin–orbit coupling. The basis is Dyall's uncontracted all-electron triple-zeta one, to which we added even-tempered diffuse functions, and d and f functions in its gaps. It has no counterpoise correction. Of the functionals, r²SCAN is the main one, and only ωB97M-V has a term for dispersion.", "search": "At each distance r²SCAN searched the spins and the numbers of filled σ, π, δ and φ orbitals, in the like double-zeta basis, with real orbitals and the symmetry C2v. It moved one electron at a time, tried the neighbouring distances' configurations and orbitals, and tried opposite spins on the two atoms. The other methods ranked up to twelve of its configurations within 2 eV of its lowest, in that basis. Its own lowest few and each of theirs were then run in the triple-zeta basis, where each method gives its lowest. They all start from r²SCAN's orbitals, so they can miss a state that it puts higher or lacks, as where Hartree–Fock would part the two spins further, or slide into another of the same symmetry. No solution's stability was tested, so one may be a saddle point, and too high. For each free atom, up to eight within 2 eV were run in every method. A d-block atom was also run from every high-spin filling of its s and d orbitals, and of their hybrids. Under about 100 eV, Hartree–Fock then made a like search of its own for the pair, and gives the lower of its two results. MP2 and CCSD(T) weren't run on that search's states. Since r²SCAN doesn't keep Tc's d⁵s², every method, with MP2 and CCSD(T), was also run under about 15 eV from the free atoms' Hartree–Fock orbitals, with Tc in that state and any spins opposed, and gives its lowest result.", "correlated_methods": "CCSD(T) is unrestricted MP2 in the triple-zeta basis, plus the difference between CCSD(T) and MP2 in the double-zeta one, without its highest empty orbitals. For the pair it's the lowest over the configurations that are lowest in r²SCAN, ωB97M-V or MP2. A run with an amplitude over 0.6 has broken down, and isn't counted, for the pair or for an atom. CCSD(T) also needs the same Hartree–Fock determinant in both bases. So under 100 eV it isn't given where a jump in the difference between their MP2 correlation energies suggests otherwise, as at about 0.2% of points. MP2 and CCSD(T) correlate the outer 18 of the 122 electrons, and are given only at distances where a gap still lies between those and the rest. In MP2 tests of four heavy pairs that freeze shallow shells, that raised the repulsion by up to 4% at 20 to 110 eV, and by up to 16% at a few eV.", "formulas": "ZBL, Kr–C and Molière aren't calculations of this pair. They're the general screened Coulomb formulas that simulators of sputtering and implantation use, with the last two on Firsov's screening length, as in SDTrimSP's manual (Mutzke et al., report IPP 2019-02).", "numerical_checks": "A sample of 89 pairs was searched again, about twice as widely. Atoms with open d shells are the hardest to search, and there is one such atom in 39 of those pairs, and two in 14. Of the sample's 1845 distances, the second search was over 0.05 eV lower at 5 (at worst by 0.08 eV, for Mg–La at 2.2 Å, or 4% of its energy of 2.11 eV), and the first at 4 (at worst by 0.12 eV, for Br–Zr at 2 Å, or 7.1% of its energy of -1.67 eV). At 24 test geometries of 12 pairs, a much finer grid, exact integrals on the same density, and dropping fewer nearly dependent functions each moved r²SCAN's repulsion by at most 0.004 eV, and at most 0.7%.", "lab_check": "This sort of pair hasn't been checked against measurements, which we have only for pairs of noble gases. Pairs of noble gases missed our check against 26 curves of 14 pairs, which were fitted to the scattering of fast beams between 1954 and 1974, and mostly come from one review (Leonas, Sov. Phys. Usp. 15, 266 (1973)). At the middles of those curves, from 0.4 to 78 eV, r²SCAN's closest approach is off by a mean 5.4% (the mark was 5%, the signed mean is +3.7% and the worst 13%), CCSD(T)'s by 5.4% and the ZBL formula's by 9.7%. In its changes between pairs, of a mean 0.61 Å, r²SCAN is off by 21% (the mark was a third), with the right sign in 219 of the 222 over 0.1 Å.", "doubts": ["Some of these results are doubtful; see the notes after them."], "free_atoms_in_r²SCAN": {"Tc": {"spin": 5, "highest_filled_level_eV": -3.62}, "Au": {"spin": 1, "highest_filled_level_eV": -6.33}}, "energies_eV": [{"distance_Å": 0.4, "r²SCAN": 7728.0, "LDA": 7706.2, "PBE0": 7722.8, "ωB97M-V": 7727.6, "Hartree–Fock": 7741.5, "MP2": 7737.3, "CCSD(T)": 7737.8, "ZBL": 8369.3, "Kr–C": 7348.2, "Molière": 8857.7}, {"distance_Å": 0.45, "r²SCAN": 5376.1, "LDA": 5359.4, "PBE0": 5372.2, "ωB97M-V": 5375.9, "Hartree–Fock": 5384.7, "ZBL": 5904.8, "Kr–C": 5122.3, "Molière": 6417.2}, {"distance_Å": 0.5, "r²SCAN": 3825.5, "LDA": 3811.8, "PBE0": 3822.4, "ωB97M-V": 3825.2, "Hartree–Fock": 3832.3, "ZBL": 4261.7, "Kr–C": 3651.6, "Molière": 4719.8}, {"distance_Å": 0.6, "r²SCAN": 2090.0, "LDA": 2079.9, "PBE0": 2088.2, "ωB97M-V": 2090.2, "Hartree–Fock": 2096.7, "ZBL": 2340.0, "Kr–C": 1956.7, "Molière": 2636.6}, {"distance_Å": 0.7, "r²SCAN": 1210.4, "LDA": 1202.4, "PBE0": 1209.2, "ωB97M-V": 1210.8, "Hartree–Fock": 1216.5, "ZBL": 1354.6, "Kr–C": 1105.8, "Molière": 1517.9}, {"distance_Å": 0.8, "r²SCAN": 711.7, "LDA": 705.5, "PBE0": 710.8, "ωB97M-V": 712.1, "Hartree–Fock": 716.6, "ZBL": 815.7, "Kr–C": 648.9, "Molière": 892.6}, {"distance_Å": 0.9, "r²SCAN": 425.0, "LDA": 420.3, "PBE0": 424.3, "ωB97M-V": 425.3, "Hartree–Fock": 429.2, "ZBL": 506.9, "Kr–C": 391.3, "Molière": 533.3}, {"distance_Å": 1.0, "r²SCAN": 259.2, "LDA": 255.4, "PBE0": 258.7, "ωB97M-V": 259.4, "Hartree–Fock": 263.3, "MP2": 260.9, "CCSD(T)": 261.4, "ZBL": 323.5, "Kr–C": 240.7, "Molière": 322.7}, {"distance_Å": 1.1, "r²SCAN": 161.0, "LDA": 157.7, "PBE0": 160.6, "ωB97M-V": 161.2, "Hartree–Fock": 165.1, "MP2": 162.3, "CCSD(T)": 162.9, "ZBL": 211.4, "Kr–C": 150.2, "Molière": 197.2}, {"distance_Å": 1.2, "r²SCAN": 101.5, "LDA": 98.38, "PBE0": 101.2, "ωB97M-V": 101.6, "Hartree–Fock": 105.8, "MP2": 102.3, "CCSD(T)": 103.1, "ZBL": 141.0, "Kr–C": 94.83, "Molière": 121.5}, {"distance_Å": 1.3, "r²SCAN": 64.52, "LDA": 61.54, "PBE0": 64.38, "ωB97M-V": 64.78, "Hartree–Fock": 69.21, "MP2": 65.04, "CCSD(T)": 65.96, "ZBL": 95.85, "Kr–C": 60.39, "Molière": 75.4}, {"distance_Å": 1.4, "r²SCAN": 41.34, "LDA": 38.46, "PBE0": 41.33, "ωB97M-V": 41.69, "Hartree–Fock": 46.54, "MP2": 41.58, "CCSD(T)": 42.67, "ZBL": 66.3, "Kr–C": 38.74, "Molière": 47.07}, {"distance_Å": 1.5, "r²SCAN": 26.36, "LDA": 23.81, "PBE0": 26.68, "ωB97M-V": 27.05, "Hartree–Fock": 31.94, "MP2": 26.49, "CCSD(T)": 27.77, "ZBL": 46.58, "Kr–C": 24.99, "Molière": 29.53}, {"distance_Å": 1.6, "r²SCAN": 16.19, "LDA": 14.25, "PBE0": 16.75, "ωB97M-V": 17.43, "Hartree–Fock": 21.72, "MP2": 16.83, "CCSD(T)": 17.84, "ZBL": 33.19, "Kr–C": 16.2, "Molière": 18.61}, {"distance_Å": 1.8, "r²SCAN": 5.156, "LDA": 3.579, "PBE0": 5.729, "ωB97M-V": 6.34, "Hartree–Fock": 9.27, "MP2": 5.718, "CCSD(T)": 6.538, "ZBL": 17.46, "Kr–C": 6.894, "Molière": 7.476}, {"distance_Å": 2.0, "r²SCAN": 0.091, "LDA": -0.853, "PBE0": 0.702, "ωB97M-V": 1.366, "Hartree–Fock": 3.242, "MP2": 0.732, "CCSD(T)": 1.21, "ZBL": 9.546, "Kr–C": 2.971, "Molière": 3.041}, {"distance_Å": 2.2, "r²SCAN": -2.048, "LDA": -2.687, "PBE0": -1.486, "ωB97M-V": -0.888, "Hartree–Fock": 0.489, "MP2": -1.534, "CCSD(T)": -1.138, "ZBL": 5.373, "Kr–C": 1.294, "Molière": 1.249}], "closest_approach": {"about": "The turning point of a head-on collision with that energy in the centre-of-mass frame, by interpolating each method's energies.", "values": [{"energy_eV": 1, "distance_Å": {"r²SCAN": 1.949, "LDA": 1.894, "PBE0": 1.982, "ωB97M-V": 2.023, "Hartree–Fock": 2.135, "MP2": 1.984, "CCSD(T)": 2.012, "ZBL": 2.825, "Kr–C": 2.262, "Molière": 2.25}, "formulas'_errors_in_%_of_r²SCAN's_distance": {"ZBL": 45.0, "Kr–C": 16.1, "Molière": 15.5}, "of_the_methods_but_Hartree–Fock": {"spread_in_%_of_r²SCAN's_distance": 6.6, "against_ZBL": "all stop the atoms closer together"}}, {"energy_eV": 3, "distance_Å": {"r²SCAN": 1.866, "LDA": 1.818, "PBE0": 1.889, "ωB97M-V": 1.917, "Hartree–Fock": 2.011, "MP2": 1.89, "CCSD(T)": 1.914, "ZBL": 2.411, "Kr–C": 1.998, "Molière": 2.003}, "formulas'_errors_in_%_of_r²SCAN's_distance": {"ZBL": 29.2, "Kr–C": 7.0, "Molière": 7.3}, "of_the_methods_but_Hartree–Fock": {"spread_in_%_of_r²SCAN's_distance": 5.3, "against_ZBL": "all stop the atoms closer together"}}, {"energy_eV": 10, "distance_Å": {"r²SCAN": 1.692, "LDA": 1.661, "PBE0": 1.703, "ωB97M-V": 1.715, "Hartree–Fock": 1.784, "MP2": 1.703, "CCSD(T)": 1.721, "ZBL": 1.984, "Kr–C": 1.713, "Molière": 1.736}, "formulas'_errors_in_%_of_r²SCAN's_distance": {"ZBL": 17.3, "Kr–C": 1.2, "Molière": 2.6}, "of_the_methods_but_Hartree–Fock": {"spread_in_%_of_r²SCAN's_distance": 3.6, "against_ZBL": "all stop the atoms closer together"}}, {"energy_eV": 30, "distance_Å": {"r²SCAN": 1.472, "LDA": 1.452, "PBE0": 1.474, "ωB97M-V": 1.476, "Hartree–Fock": 1.517, "MP2": 1.472, "CCSD(T)": 1.482, "ZBL": 1.631, "Kr–C": 1.458, "Molière": 1.497}, "formulas'_errors_in_%_of_r²SCAN's_distance": {"ZBL": 10.8, "Kr–C": -0.9, "Molière": 1.7}, "of_the_methods_but_Hartree–Fock": {"spread_in_%_of_r²SCAN's_distance": 2.0, "against_ZBL": "all stop the atoms closer together"}}, {"energy_eV": 100, "distance_Å": {"r²SCAN": 1.203, "LDA": 1.197, "PBE0": 1.203, "ωB97M-V": 1.204, "Hartree–Fock": 1.213, "MP2": 1.205, "CCSD(T)": 1.207, "ZBL": 1.289, "Kr–C": 1.188, "Molière": 1.241}, "formulas'_errors_in_%_of_r²SCAN's_distance": {"ZBL": 7.1, "Kr–C": -1.2, "Molière": 3.1}, "of_the_methods_but_Hartree–Fock": {"spread_in_%_of_r²SCAN's_distance": 0.9, "against_ZBL": "all stop the atoms closer together"}}, {"energy_eV": 300, "distance_Å": {"r²SCAN": 0.97, "LDA": 0.967, "PBE0": 0.97, "ωB97M-V": 0.97, "Hartree–Fock": 0.973, "ZBL": 1.017, "Kr–C": 0.954, "Molière": 1.015}, "formulas'_errors_in_%_of_r²SCAN's_distance": {"ZBL": 4.9, "Kr–C": -1.6, "Molière": 4.6}, "of_the_methods_but_Hartree–Fock": {"spread_in_%_of_r²SCAN's_distance": 0.3, "against_ZBL": "all stop the atoms closer together"}}, {"energy_eV": 1000, "distance_Å": {"r²SCAN": 0.736, "LDA": 0.734, "PBE0": 0.735, "ωB97M-V": 0.736, "Hartree–Fock": 0.737, "ZBL": 0.759, "Kr–C": 0.718, "Molière": 0.778}, "formulas'_errors_in_%_of_r²SCAN's_distance": {"ZBL": 3.2, "Kr–C": -2.3, "Molière": 5.8}, "of_the_methods_but_Hartree–Fock": {"spread_in_%_of_r²SCAN's_distance": 0.2, "against_ZBL": "all stop the atoms closer together"}}, {"energy_eV": 3000, "distance_Å": {"r²SCAN": 0.539, "LDA": 0.538, "PBE0": 0.538, "ωB97M-V": 0.539, "Hartree–Fock": 0.539, "ZBL": 0.557, "Kr–C": 0.53, "Molière": 0.577}, "formulas'_errors_in_%_of_r²SCAN's_distance": {"ZBL": 3.5, "Kr–C": -1.5, "Molière": 7.2}, "of_the_methods_but_Hartree–Fock": {"spread_in_%_of_r²SCAN's_distance": 0.1, "against_ZBL": "all stop the atoms closer together"}}]}, "momentum_transfer_cross_section": {"about": "The classical scattering integral of 1 − cos θ over the impact area, at that energy in the centre-of-mass frame, by our own quadrature. A calculated curve counts only where it's positive, so the pair's attraction is left out. The nuclear stopping is the energy that the moving atom loses to one at rest, integrated over the impact area, and so is that area times half its loss in a head-on collision. It's for the elements' mean masses, and leaves out electronic stopping.", "values": [{"energy_eV": 100, "area_Å²": {"r²SCAN": 5.19, "LDA": 5.11, "PBE0": 5.18, "ωB97M-V": 5.18, "Hartree–Fock": 5.32, "MP2": 5.19, "CCSD(T)": 5.22, "ZBL": 5.99, "Kr–C": 5.01, "Molière": 5.4}, "formulas'_errors_in_%_of_r²SCAN's_area": {"ZBL": 15.6, "Kr–C": -3.3, "Molière": 4.1}, "nuclear_stopping": {"Tc on Au": {"energy_in_the_laboratory_eV": 150, "eV_Å²": {"r²SCAN": 344.0, "ZBL": 398.0}}, "Au on Tc": {"energy_in_the_laboratory_eV": 301, "eV_Å²": {"r²SCAN": 693.0, "ZBL": 801.0}}}}, {"energy_eV": 300, "area_Å²": {"r²SCAN": 3.43, "LDA": 3.4, "PBE0": 3.42, "ωB97M-V": 3.42, "Hartree–Fock": 3.44, "ZBL": 3.8, "Kr–C": 3.32, "Molière": 3.7}, "formulas'_errors_in_%_of_r²SCAN's_area": {"ZBL": 10.9, "Kr–C": -3.2, "Molière": 7.9}, "nuclear_stopping": {"Tc on Au": {"energy_in_the_laboratory_eV": 449, "eV_Å²": {"r²SCAN": 682.0, "ZBL": 757.0}}, "Au on Tc": {"energy_in_the_laboratory_eV": 904, "eV_Å²": {"r²SCAN": 1370.0, "ZBL": 1520.0}}}}, {"energy_eV": 1000, "area_Å²": {"r²SCAN": 2.03, "LDA": 2.02, "PBE0": 2.03, "ωB97M-V": 2.03, "Hartree–Fock": 2.03, "ZBL": 2.18, "Kr–C": 1.94, "Molière": 2.26}, "formulas'_errors_in_%_of_r²SCAN's_area": {"ZBL": 7.1, "Kr–C": -4.3, "Molière": 11.0}, "nuclear_stopping": {"Tc on Au": {"energy_in_the_laboratory_eV": 1497, "eV_Å²": {"r²SCAN": 1350.0, "ZBL": 1440.0}}, "Au on Tc": {"energy_in_the_laboratory_eV": 3012, "eV_Å²": {"r²SCAN": 2710.0, "ZBL": 2910.0}}}}, {"energy_eV": 3000, "area_Å²": {"r²SCAN": 1.14, "LDA": 1.14, "PBE0": 1.14, "ωB97M-V": 1.14, "Hartree–Fock": 1.15, "ZBL": 1.22, "Kr–C": 1.1, "Molière": 1.3}, "formulas'_errors_in_%_of_r²SCAN's_area": {"ZBL": 6.3, "Kr–C": -4.0, "Molière": 13.9}, "nuclear_stopping": {"Tc on Au": {"energy_in_the_laboratory_eV": 4491, "eV_Å²": {"r²SCAN": 2280.0, "ZBL": 2420.0}}, "Au on Tc": {"energy_in_the_laboratory_eV": 9035, "eV_Å²": {"r²SCAN": 4580.0, "ZBL": 4870.0}}}}]}, "electronic_states": {"about": "In r²SCAN. The screening is the energy as a share of the bare nuclei's repulsion. The spin is the excess of electrons with one spin over those with the other, or 2S. Where S² is well over S(S + 1), the determinant mixes several spin states, and its spin needn't be the true ground state's. Other methods' spins are given where their lowest configuration's differs. A dipole is positive if the second atom's end is. The next configuration's energy is over the lowest's, and is given only where one that was run lies within 1 eV. It has to differ in its numbers of σ, π, δ or φ electrons, or of doubly filled orbitals.", "values": [{"distance_Å": 0.4, "screening": 0.0632, "electrons": "42 σ, 50 π, 24 δ, 6 φ", "spin": 4, "S²": 6.02, "highest_filled_level_eV": -3.77, "dipole_D": -4.67, "next_configuration_eV": 0.64, "starts_tried": 24}, {"distance_Å": 0.45, "screening": 0.0495, "electrons": "43 σ, 50 π, 24 δ, 5 φ", "spin": 4, "S²": 6.0, "highest_filled_level_eV": -3.4, "dipole_D": -0.64, "spin_in_other_methods": {"Hartree–Fock": 2}, "next_configuration_eV": 0.92, "starts_tried": 20}, {"distance_Å": 0.5, "screening": 0.0391, "electrons": "43 σ, 51 π, 24 δ, 4 φ", "spin": 2, "S²": 2.03, "highest_filled_level_eV": -3.66, "dipole_D": -3.25, "next_configuration_eV": 0.22, "starts_tried": 19}, {"distance_Å": 0.6, "screening": 0.0256, "electrons": "44 σ, 50 π, 24 δ, 4 φ", "spin": 2, "S²": 2.06, "highest_filled_level_eV": -3.62, "dipole_D": -6.63, "spin_in_other_methods": {"Hartree–Fock": 4}, "next_configuration_eV": 0.16, "starts_tried": 23}, {"distance_Å": 0.7, "screening": 0.0173, "electrons": "44 σ, 50 π, 24 δ, 4 φ", "spin": 2, "S²": 2.06, "highest_filled_level_eV": -3.59, "dipole_D": -4.39, "spin_in_other_methods": {"Hartree–Fock": 4}, "next_configuration_eV": 0.25, "starts_tried": 22}, {"distance_Å": 0.8, "screening": 0.0116, "electrons": "45 σ, 50 π, 23 δ, 4 φ", "spin": 4, "S²": 6.01, "highest_filled_level_eV": -4.49, "dipole_D": -1.11, "spin_in_other_methods": {"LDA": 2, "ωB97M-V": 2}, "next_configuration_eV": 0.02, "starts_tried": 22}, {"distance_Å": 0.9, "screening": 0.00782, "electrons": "44 σ, 50 π, 24 δ, 4 φ", "spin": 2, "S²": 2.03, "highest_filled_level_eV": -3.5, "dipole_D": -3.8, "spin_in_other_methods": {"Hartree–Fock": 4}, "next_configuration_eV": 0.2, "starts_tried": 20}, {"distance_Å": 1.0, "screening": 0.0053, "electrons": "44 σ, 50 π, 24 δ, 4 φ", "spin": 2, "S²": 2.02, "highest_filled_level_eV": -3.99, "dipole_D": -4.0, "next_configuration_eV": 0.56, "starts_tried": 17}, {"distance_Å": 1.1, "screening": 0.00362, "electrons": "44 σ, 50 π, 24 δ, 4 φ", "spin": 2, "S²": 2.02, "highest_filled_level_eV": -4.08, "dipole_D": -4.25, "next_configuration_eV": 0.33, "starts_tried": 24}, {"distance_Å": 1.2, "screening": 0.00249, "electrons": "44 σ, 50 π, 24 δ, 4 φ", "spin": 2, "S²": 2.01, "highest_filled_level_eV": -3.9, "dipole_D": -4.6, "next_configuration_eV": 0.03, "starts_tried": 20}, {"distance_Å": 1.3, "screening": 0.00171, "electrons": "45 σ, 49 π, 24 δ, 4 φ", "spin": 2, "S²": 2.01, "highest_filled_level_eV": -4.17, "dipole_D": -0.11, "next_configuration_eV": 0.21, "starts_tried": 19}, {"distance_Å": 1.4, "screening": 0.00118, "electrons": "45 σ, 49 π, 24 δ, 4 φ", "spin": 2, "S²": 2.01, "highest_filled_level_eV": -4.01, "dipole_D": -0.12, "next_configuration_eV": 0.28, "starts_tried": 19}, {"distance_Å": 1.5, "screening": 0.000808, "electrons": "45 σ, 50 π, 23 δ, 4 φ", "spin": 4, "S²": 6.01, "highest_filled_level_eV": -4.25, "dipole_D": -0.78, "spin_in_other_methods": {"LDA": 2, "PBE0": 2, "ωB97M-V": 2, "MP2": 2, "CCSD(T)": 2}, "next_configuration_eV": 0.17, "starts_tried": 23}, {"distance_Å": 1.6, "screening": 0.000529, "electrons": "45 σ, 50 π, 23 δ, 4 φ", "spin": 4, "S²": 6.01, "highest_filled_level_eV": -4.26, "dipole_D": -0.33, "spin_in_other_methods": {"MP2": 2}, "next_configuration_eV": 0.82, "starts_tried": 18}, {"distance_Å": 1.8, "screening": 0.00019, "electrons": "45 σ, 50 π, 23 δ, 4 φ", "spin": 4, "S²": 6.01, "highest_filled_level_eV": -3.5, "dipole_D": -0.4, "spin_in_other_methods": {"Hartree–Fock": 6}, "next_configuration_eV": 0.29, "starts_tried": 22}, {"distance_Å": 2.0, "screening": 3.71e-06, "electrons": "46 σ, 50 π, 22 δ, 4 φ", "spin": 6, "S²": 12.03, "highest_filled_level_eV": -4.06, "dipole_D": -0.68, "spin_in_other_methods": {"LDA": 4, "ωB97M-V": 4}, "next_configuration_eV": 0.36, "starts_tried": 17}, {"distance_Å": 2.2, "screening": -9.21e-05, "electrons": "46 σ, 50 π, 22 δ, 4 φ", "spin": 6, "S²": 12.03, "highest_filled_level_eV": -4.34, "dipole_D": -1.17, "spin_in_other_methods": {"ωB97M-V": 4}, "next_configuration_eV": 0.49, "starts_tried": 17}]}, "convergence_with_the_basis": [{"distance_Å": 0.5, "r²SCAN_eV": {"double_zeta": 3852.7, "triple_zeta": 3825.5, "quadruple_zeta": 3817.6}, "triple_over_quadruple_in_%": 0.2}, {"distance_Å": 1.0, "r²SCAN_eV": {"double_zeta": 262.3, "triple_zeta": 259.2, "quadruple_zeta": 256.7}, "triple_over_quadruple_in_%": 0.9}, {"distance_Å": 1.5, "r²SCAN_eV": {"double_zeta": 27.22, "triple_zeta": 26.36, "quadruple_zeta": 26.21}, "triple_over_quadruple_in_%": 0.6}, {"distance_Å": 1.8, "r²SCAN_eV": {"double_zeta": 5.467, "triple_zeta": 5.156, "quadruple_zeta": 5.122}, "triple_over_quadruple_in_%": 0.7}], "against_VASP": {"about": "How close VASP's PAW files can come. These are other runs than those above: r²SCAN without spin and with Fermi smearing of 0.3 eV, for the pair and its atoms, so that both codes treat spin and occupations alike. The values are free energies. VASP had its PBE-made files, a cubic box of 11 Å and the stated cutoff. Its error is against PySCF with all electrons, and includes those of its frozen cores, its overlapping spheres, its cutoff and its box, and that of PySCF's basis. The box's reached 3.5% in tests with Cs, at 3 eV. VASP's error is given as a percentage only where the all-electron repulsion is over 3 eV. A null is a run that didn't converge or finish, as VASP's may not where its spheres overlap far.", "values": [{"distance_Å": 1.1, "all_electrons_eV": 158.4, "VASP_eV": {"Tc and Au at 400 eV": 38.71, "Tc_pv and Au at 400 eV": 110.8, "Tc_sv_GW and Au_sv_GW at 900 eV": 177.4}, "error_in_%": {"Tc and Au at 400 eV": -75.6, "Tc_pv and Au at 400 eV": -30.1, "Tc_sv_GW and Au_sv_GW at 900 eV": 12.0}}, {"distance_Å": 1.2, "all_electrons_eV": 98.68, "VASP_eV": {"Tc and Au at 400 eV": 25.8, "Tc_pv and Au at 400 eV": 72.12, "Tc_sv_GW and Au_sv_GW at 900 eV": 109.6}, "error_in_%": {"Tc and Au at 400 eV": -73.9, "Tc_pv and Au at 400 eV": -26.9, "Tc_sv_GW and Au_sv_GW at 900 eV": 11.1}}, {"distance_Å": 1.3, "all_electrons_eV": 61.7, "VASP_eV": {"Tc and Au at 400 eV": 18.32, "Tc_pv and Au at 400 eV": 47.04, "Tc_sv_GW and Au_sv_GW at 900 eV": 67.7}, "error_in_%": {"Tc and Au at 400 eV": -70.3, "Tc_pv and Au at 400 eV": -23.8, "Tc_sv_GW and Au_sv_GW at 900 eV": 9.7}}, {"distance_Å": 1.4, "all_electrons_eV": 38.45, "VASP_eV": {"Tc and Au at 400 eV": 13.54, "Tc_pv and Au at 400 eV": 30.84, "Tc_sv_GW and Au_sv_GW at 900 eV": 41.41}, "error_in_%": {"Tc and Au at 400 eV": -64.8, "Tc_pv and Au at 400 eV": -19.8, "Tc_sv_GW and Au_sv_GW at 900 eV": 7.7}}, {"distance_Å": 1.5, "all_electrons_eV": 23.59, "VASP_eV": {"Tc and Au at 400 eV": 10.02, "Tc_pv and Au at 400 eV": 20.09, "Tc_sv_GW and Au_sv_GW at 900 eV": 24.88}, "error_in_%": {"Tc and Au at 400 eV": -57.5, "Tc_pv and Au at 400 eV": -14.8, "Tc_sv_GW and Au_sv_GW at 900 eV": 5.5}}, {"distance_Å": 1.6, "all_electrons_eV": 13.94, "VASP_eV": {"Tc and Au at 400 eV": 7.015, "Tc_pv and Au at 400 eV": 12.61, "Tc_sv_GW and Au_sv_GW at 900 eV": 14.5}, "error_in_%": {"Tc and Au at 400 eV": -49.7, "Tc_pv and Au at 400 eV": -9.5, "Tc_sv_GW and Au_sv_GW at 900 eV": 4.0}}, {"distance_Å": 1.8, "all_electrons_eV": 3.428, "VASP_eV": {"Tc and Au at 400 eV": 1.85, "Tc_pv and Au at 400 eV": 3.354, "Tc_sv_GW and Au_sv_GW at 900 eV": 3.579}, "error_in_%": {"Tc and Au at 400 eV": -46.0, "Tc_pv and Au at 400 eV": -2.1, "Tc_sv_GW and Au_sv_GW at 900 eV": 4.4}}, {"distance_Å": 2.0, "all_electrons_eV": -1.06, "VASP_eV": {"Tc and Au at 400 eV": -1.374, "Tc_pv and Au at 400 eV": -1.034, "Tc_sv_GW and Au_sv_GW at 900 eV": -0.995}}, {"distance_Å": 2.2, "all_electrons_eV": -2.761, "VASP_eV": {"Tc and Au at 400 eV": -2.797, "Tc_pv and Au at 400 eV": -2.741, "Tc_sv_GW and Au_sv_GW at 900 eV": -2.718}}, {"distance_Å": 2.4, "all_electrons_eV": -3.175, "VASP_eV": {"Tc and Au at 400 eV": -3.163, "Tc_pv and Au at 400 eV": -3.156, "Tc_sv_GW and Au_sv_GW at 900 eV": -3.136}}]}, "notes_on_the_results": {"doubts": ["r²SCAN's lowest free Tc atom has a hybrid of s and dz², where Hartree–Fock's and CCSD(T)'s is d⁵s². So their curves end in unlike atoms, and r²SCAN's last few eV are less sure, as are the formulas' errors against them."]}, "run_times": ["a free atom's levels in PySCF, in r²SCAN and then Hartree–Fock, to choose its frozen core, 2 runs (1 atoms): 6 to 28 s each on 16 vCPUs (AMD EPYC).", "all-electron runs of a free atom in PySCF: a search of its configurations in r²SCAN, and then LDA, PBE0, ωB97M-V, Hartree–Fock, MP2 and CCSD(T), 2 runs (1 atoms): 174 to 216 s each on 16 vCPUs (AMD EPYC, Intel Xeon).", "all-electron runs of the pair at each distance in PySCF: a search of its configurations in r²SCAN, and then LDA, PBE0, ωB97M-V, Hartree–Fock, MP2 and CCSD(T) (2 atoms): 9,767 s on 32 vCPUs (AMD EPYC).", "a search of the pair's configurations, in all-electron Hartree–Fock in PySCF (2 atoms): 3,599 s on 32 vCPUs (AMD EPYC).", "all-electron runs of a free atom in PySCF, from each high-spin filling of its s and d orbitals: r²SCAN, LDA, PBE0, ωB97M-V, Hartree–Fock, MP2 and CCSD(T), 2 runs (1 atoms): 109 to 414 s each on 16 vCPUs (AMD EPYC, Intel Xeon).", "all-electron runs of the pair in PySCF, in each method, from its free atoms' Hartree–Fock orbitals (2 atoms): 1,642 s on 16 vCPUs (AMD EPYC).", "all-electron r²SCAN single points without spin in PySCF, of the pair and its atoms (2 atoms): 432 s on 16 vCPUs (AMD EPYC)."]}